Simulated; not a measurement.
{"formula": "CaRuRhAs2", "space_group": "I-4m2", "property": "optical response and colour of a metal", "method": {"name": "r²SCAN", "program": "dft", "known_error": "In our tests on 21 metals, its reflectance near 633 nm missed the measured one by 4 percentage points in the median, but by 19 to 28 in copper, TiN and AuAl₂, and in an earlier test by 38 in VN."}, "notes": ["The spectrum is that of independent particles, without local fields or spin–orbit coupling. The free electrons' damping isn't calculated, but taken as 0.1 eV. The transitions between bands are smeared by 0.1 eV, and their lifetimes, which would smooth peaks and dips, are left out.", "A reflectance is a flat surface's at normal incidence, and the colour is that of its mirror reflection in daylight. They and ε are means over polarisations. The film is free-standing and has that mean ε, and the sunlight is AM1.5G. The sphere is far smaller than the wavelength, and a value for a range is a mean over photon energy.", "The lowest plasmon is taken as the first energy at which ε₁ rises through zero with an ε₂ under 2, or under 5 if that zero is sharp. The strongest peak of energy loss can lie far higher. Over 8 eV ε₁ often grazes zero, so the plasmon can be many eV wide, and another zero could have counted. Its energy hasn't been tested against measurement."], "values": {"unscreened_plasma_energy_of_free_electrons_eV": 4.03, "least_unscreened_plasma_energy_over_polarisations_eV": 3.91, "polarisation_of_plasmon_and_onset": "none, as they are those of the mean ε", "lowest_plasmon_eV": 19.24, "interband_onset_eV": null, "reflectance_percent": {"450 nm": 45, "550 nm": 49, "633 nm": 48, "650 nm": 49}, "permittivity_at_633_nm": {"ε1": 4.1, "ε2": 16}, "interband_ε2": {"0.5 eV": 14, "0.75 eV": 20, "1 eV": 24, "1.25 eV": 19, "1.5 eV": 16, "2 eV": 16, "3 eV": 9.2, "5 eV": 8.7}, "colour_CIELAB": {"L*": 75, "a*": -2, "b*": 4, "C*": 4}, "sunlight_absorbed_by_an_opaque_piece_percent": 49, "daylight_through_a_10_nm_film_percent": 28, "width_of_hyperbolic_range_eV": 0.0, "absorption_of_a_small_sphere_in_water_um2_per_um3": {"400 to 700 nm": 20, "700 to 1350 nm": 6.1}, "mean_interband_ε2_from_800_to_2500_nm": 19}, "structure": {"cell": {"a": 4.08, "c": 11.127}, "sites": [["Ca", "2a", 0, 0, 0], ["Ru", "2c", 0, 0.5, 0.25], ["Rh", "2d", 0, 0.5, 0.75], ["As", "4e", 0, 0, 0.3678]], "relaxed_in": "r²SCAN", "starting_structure": "a calculated one from the Alexandria database"}, "ground_state": {"method": "r²SCAN", "program": "dft", "energy_above_hull_meV_per_atom": 4, "magnetic_order": "none"}, "notes_on_the_results": {"notes": ["The free electrons' plasma energy is 4.03 eV (3.9 across c and 4.3 along c). The mean ε₁ first rises through zero at 0.71 eV, but with an ε₂ of 22 that is too damped to count as a plasmon. The lowest zero that is sharp, or has little loss, is the plasmon at 19.24 eV.", "Up to 8 eV, the mean ε₂ of the transitions between bands has local peaks of 28 at 0.9 eV, 11 at 4.2 eV and 6.5 at 7.4 eV. It is already over 1 at 0.3 eV, the lowest energy that is looked at, so no onset is given. A clear window, in which it stays under 1 just above the plasmon, is looked for only where the plasmon lies under 5 eV.", "At 633 nm, by axis, ε is 7.5 + 19i across c and −2.5 + 9.4i along c.", "Between 0.5 and 5 eV, a small sphere of it in water absorbs with its most prominent peak at 3.52 eV, where its cross-section for each volume is 30 μm² per μm³ and ε is −0.36 + 8.2i for the polarisation that absorbs most. By 5 eV that cross-section has risen further, to 54. The sphere's plasmon needs ε₁ near −3.5 and a small ε₂.", "From 0.69 eV to 2.50 eV, ε₁ is negative for one polarisation and positive for another, and that is the widest of several such stretches. But to count as hyperbolic it has to be larger in size than ε₂ in both, and no such range is 0.05 eV wide. Within that stretch it comes nearest at 1.20 eV, where ε is 12 + 18i across c and −16 + 23i along c."]}, "run_times": {"this_property": ["r²SCAN single point with independent-particle optics (5 atoms, 800 k-points, 43 empty bands, k·p interpolation between the k-points): 10 min on 4 vCPUs (AMD EPYC)."]}}